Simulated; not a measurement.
{"formula": "Ba2B10O17", "space_group": "P-1", "property": "effective masses", "method": {"name": "r²SCAN without spin–orbit coupling or phonons, as the bare bands' conductivity masses, averaged over each edge's carriers at 300 K", "program": "The DFT code and BoltzTraP2 26.3.1", "known_error": "We have no test on bands as narrow as its holes', whose masses depend strongly on the functional, and whose real carriers often hop as small polarons, while in our tests the electrons' masses of 12 semiconductors were 8% off HSE06's."}, "notes": ["A carrier's mass is the harmonic mean over directions.", "The distance to the next band is the least at one k-point, among the states within 0.1 eV of the edge.", "A density-of-states mass gives the effective density of states at 300 K, and can lie under the conductivity mass where a band isn't parabolic.", "Coordinates of k are in the reciprocal axes of the conventional cell.", "The remaining notes are on the crystal's structure and ground state.", "The gap in r²SCAN is typically 20 to 30% too narrow, by our tests."], "structure": {"cell": {"a": 6.733, "b": 9.926, "c": 10.116, "alpha": 76.09, "beta": 82.74, "gamma": 72.87}, "sites": [["Ba", "2i", 0.2279, 0.4776, 0.2096], ["Ba", "2i", 0.2477, 0.022, 0.278], ["B", "2i", 0.0143, 0.7686, 0.4741], ["B", "2i", 0.1356, 0.2497, 0.9799], ["B", "2i", 0.2164, 0.707, 0.8839], ["B", "2i", 0.2365, 0.5045, 0.5308], ["B", "2i", 0.2469, 0.1071, 0.6979], ["B", "2i", 0.2728, 0.7992, 0.6299], ["B", "2i", 0.2698, 0.9905, 0.9532], ["B", "2i", 0.3008, 0.3894, 0.7828], ["B", "2i", 0.3577, 0.2436, 0.4765], ["B", "2i", 0.4961, 0.271, 0.9892], ["O", "2i", 0.0508, 0.1337, 0.6603], ["O", "2i", 0.0707, 0.6655, 0.9774], ["O", "2i", 0.1211, 0.6242, 0.4482], ["O", "2i", 0.1343, 0.0976, 0.0087], ["O", "2i", 0.1603, 0.3118, 0.8327], ["O", "2i", 0.1565, 0.7768, 0.7538], ["O", "2i", 0.1675, 0.8293, 0.5153], ["O", "2i", 0.1667, 0.2312, 0.4301], ["O", "2i", 0.2491, 0.498, 0.6674], ["O", "2i", 0.2948, 0.2629, 0.0552], ["O", "2i", 0.3216, 0.0087, 0.8155], ["O", "2i", 0.3462, 0.3952, 0.4693], ["O", "2i", 0.3643, 0.866, 0.0396], ["O", "2i", 0.3975, 0.1577, 0.6145], ["O", "2i", 0.4157, 0.6703, 0.9194], ["O", "2i", 0.4689, 0.374, 0.8519], ["O", "2i", 0.4742, 0.8022, 0.6257]], "relaxed_in": "r²SCAN", "starting_structure": "a calculated one from the Alexandria database"}, "values": {"electron_mass_mₑ": 0.75, "electron_masses_by_direction_mₑ": {"at 22° from [110]": 0.64, "at 14° from [10−1]": 0.74, "at 19° from [1−11]": 0.92}, "electron_density_of_states_mass_mₑ": 0.68, "effective_density_of_conduction_states_at_300_K_per_cm3": 1.4e+19, "conduction_bottom_at": "Γ", "distance_to_the_next_conduction_band_eV": 0.08, "hole_mass_mₑ": 7.8, "hole_masses_by_direction_mₑ": {"at 15° from the normal to the bc plane": 5.5, "at 11° from c": 8.2, "at 22° from [11−1]": 12}, "hole_density_of_states_mass_mₑ": 6.3, "effective_density_of_valence_states_at_300_K_per_cm3": 3.9e+20, "valence_top_at": "zone-boundary point k = (0.5, 0, 0)", "distance_to_the_next_valence_band_eV": 0.01}, "ground_state": {"method": "r²SCAN", "program": "dft", "energy_above_hull_meV_per_atom": 0, "magnetic_order": "none"}, "run_times": {"this_property": ["r²SCAN single point with band energies, 5 runs (58 atoms, 18 k-points): from 27 s (bands at 50 k-points) to 2.0 min (bands at 320 k-points) on 16 vCPUs (AMD EPYC), summing to 6.7 min.", "BoltzTraP2, band interpolation and Boltzmann transport (58 atoms, 10 bands, 550 irreducible k-points): 7 s on 4 vCPUs (AMD EPYC).", "Together these used 1.8 vCPU-hours."]}}